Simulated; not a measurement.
{"step": "CH2NH* → CHNH* + H*", "face": "CoSi₂(110)", "about": "Part of a network of reactions for the thermal atomic layer deposition of CoSi2 on itself. The slab was cut from the crystal at rev-vdW-DF2's lattice (a = 5.349 Å), and is 7.6 Å thick, with its lowest 60% of atoms held and Co and Si outermost. In rev-vdW-DF2 its surface energy is 16% above that of the lowest face that was tried, (111), at chemical potentials midway between those of the film's equilibria with its two neighbouring solids. In rev-vdW-DF2's tests of this slab with Cl, CO and an adatom, a finer k-mesh than the energies' moved an energy of adsorption by up to 0.03 eV (1.8%), a wider cell (where the site was the same) by 0.02 eV (1.3%), and more held layers by 0.03 eV (1.8%), where the percentages are of those energies' mean size.", "method": "Plane-wave PAW DFT in our DFT code. rev-vdW-DF2 made the structures and vibrations, from starts that learned potentials proposed, and r²SCAN+rVV10, optB88-vdW and RPBE are single points on those structures. optB88-vdW is close kin to rev-vdW-DF2, so their agreement shows little, and RPBE has no dispersion, so it binds large fragments too weakly. A star marks what is adsorbed. Each fragment is alone in its cell on a clean face, where a film that grows is crowded and rough. Energies are electronic, with no zero-point energy unless they say so. The slab is Co30Si60, with its lowest 54 atoms held, in a cell of 1.21 nm² by 22.5 Å, with a dipole correction. Its k-mesh is 2×2 shifted for structures and 3×3 shifted for energies, which are extrapolated from a Gaussian smearing of 0.2 eV. Each energy had a search for lower electronic states. rev-vdW-DF2's also tested for a magnet, and the other methods have spin only where it found one. Wavenumbers are with the slab held still, so by the reduced mass the stretch of a bond to one of its atoms is too low, by up to about half where that atom is much the lighter. Reactants and products are each at their lowest found, and apart, from runs that aren't among those timed here. Free molecules and solids were relaxed in rev-vdW-DF2 too, in cells and meshes of their own, and each method has one cutoff for them and the slab. Atoms count as bonded within 1.22 times the sum of their covalent radii plus 0.1 Å, and hollows of different stacking aren't told apart.", "search": "The learned potential PET-MAD began 18 scans and 40 guesses with the bonds half made, and refined the lowest, which it also tried at 24 other places. Another learned potential climbed from 32 copies of the lowest tops. DFT tried 2 of the lowest paths, and a lower one may exist. Moves between sites and conformers are taken to be faster than the step. One calculator jumped between all these structures, which is the likely cause of any warning on its trajectory's energy.", "known_errors": ["Against 15 barriers of small molecules on Ru, Rh, Ir and NiAl, derived from measurements (three are those of functionals that match molecular beams, one of them RPBE), the mean absolute error was 0.41 eV (46% of the mean size) in rev-vdW-DF2, 0.50 (55%) in r²SCAN+rVV10, 0.35 (39%) in optB88-vdW and 0.16 (18%) in RPBE. On average rev-vdW-DF2 put the 7 from the gas 0.56 eV (77%) too low, the 5 splittings on the surface 0.29 eV (31%) too low and the 3 recombinations 0.28 eV (22%) too high. In rev-vdW-DF2, 29 differences between them of over 0.2 eV (0.87 on average) were 58% off, and 86% had the right sign. So rev-vdW-DF2 missed our pass mark (0.2 eV and 25%, with differences under 50% off and 85% right in sign). RPBE met it. Trends between faces are barely tested. No measured case had a halogen, a precursor or a large ligand, or was on Mo or a silicide.", "A random 162 steps were searched again on PET-MAD alone, about three times as hard and from another seed. In rev-vdW-DF2 its top was over 0.1 eV lower (about 14% of a typical barrier) in 24, and that much higher in 11. Only 10 of the lower ones were converged saddles that lead to the products, and those were at most 0.5 eV lower.", "As a test of the program alone, VASP made r²SCAN+rVV10 single points on the same structures for 1099 steps of smaller fragments without spin. Its barriers differed from our DFT code's by a mean 0.004 eV (0.6% of their mean size), and by at most 0.03."], "outcome": "The top is a saddle that was converged on DFT's forces, with a negative curvature along its mode. DFT relaxations from its two sides gave the structures before and after it. Those could stop at 0.05 eV/Å, so either may be a shelf and no true minimum.", "top_above_the_reactants_eV": {"rev-vdW-DF2": 0.61, "r²SCAN+rVV10": 0.59, "optB88-vdW": 0.7, "RPBE": 0.75, "range": "0.16 eV, 24% of their mean size (0.11 eV without RPBE)"}, "top_above_the_free_molecule_eV": {"rev-vdW-DF2": -1.33, "r²SCAN+rVV10": -1.57, "optB88-vdW": -1.3, "RPBE": -0.57, "range": "1.00 eV, 84% of their mean size (0.27 eV without RPBE)", "signs": "agree"}, "reaction_energy_eV": {"rev-vdW-DF2": 0.21, "r²SCAN+rVV10": 0.15, "optB88-vdW": 0.24, "RPBE": 0.26, "range": "0.11 eV, 51% of their mean size (0.09 eV without RPBE)", "signs": "agree"}, "rates": {"about": "By transition-state theory, at kT/h over the highest in free energy of the top and the two sides, with no tunnelling, diffusion or count of equivalent paths. Where two fragments meet, a constant is per site, and is to be multiplied by both coverages. The adsorbate's atoms vibrate harmonically on a rigid slab, with imaginary modes and those under 50 cm⁻¹ raised to that, which understates the entropy of what is loosely bound.", "°C": [200, 300, 400], "forward": {"rev-vdW-DF2_zero_point_change_to_the_top_eV": -0.16, "rev-vdW-DF2_prefactor_over_the_top_at_300_°C_per_s": "4.0e+12", "log10_rate_constant_per_s": {"rev-vdW-DF2": [7.8, 8.6, 9.3], "r²SCAN+rVV10": [8.0, 8.8, 9.4], "optB88-vdW": [6.8, 7.8, 8.6], "RPBE": [6.2, 7.4, 8.2], "range": [1.8, 1.4, 1.2], "range_without_RPBE": [1.2, 1.0, 0.8]}}, "backward": {"rev-vdW-DF2_zero_point_change_to_the_top_eV": -0.07, "rev-vdW-DF2_prefactor_over_the_top_at_300_°C_per_s": "7.2e+12", "log10_rate_constant_per_s": {"rev-vdW-DF2": [9.3, 10.0, 10.4], "r²SCAN+rVV10": [8.8, 9.6, 10.1], "optB88-vdW": [8.6, 9.4, 10.0], "RPBE": [8.3, 9.1, 9.7], "range": [1.0, 0.9, 0.7], "range_without_RPBE": [0.7, 0.6, 0.4]}}, "from_the_gas": {"about": "Of an ideal gas that is trapped at every collision, and then either leaves or takes this step, on 15 sites a nm².", "collisions_per_site_and_s_at_10_Pa": [15000.0, 14000.0, 13000.0], "log10_chance_per_collision": {"rev-vdW-DF2": [0.0, 0.0, 0.0], "r²SCAN+rVV10": [0.0, 0.0, 0.0], "optB88-vdW": [0.0, 0.0, 0.0], "RPBE": [0.0, 0.0, -0.2], "range": [0.0, 0.0, 0.2], "range_without_RPBE": [0.0, 0.0, 0.0]}}}, "in_rev-vdW-DF2": {"apart": {"CH2NH*": "C to 1 Si; N to 1 Si", "CHNH*": "C to 1 Si; N to 1 Si", "H*": "H to 1 Co and 1 Si"}, "along_the_path": {"before": {"eV_against_the_top_on_the_structures_mesh": -0.57, "parting_C1–H2_Å": 1.11, "bonded": "C to 1 Si; N to 1 Si"}, "top": {"eV_against_the_top_on_the_structures_mesh": 0.0, "parting_C1–H2_Å": 1.55, "bonded": "C to 1 Si; H to 1 Co; N to 1 Si"}, "after": {"eV_against_the_top_on_the_structures_mesh": -0.39, "parting_C1–H2_Å": 2.74, "bonded": "C to 1 Si; H to 1 Co and 1 Si; N to 1 Si"}}, "at_the_top": {"bonds_to_the_slab_Å": {"C1–Si(s)": [1.87], "H2–Co(s)": [1.68], "N4–Si(s)": [1.81]}, "own_bonds_Å": {"C1–H3": 1.1, "C1–N4": 1.35, "N4–H5": 1.02}, "bader_charge_e": -1.23, "bader_charges_e": {"C1": -0.15, "H2": -0.11, "H3": 0.07, "N4": -1.43, "H5": 0.39}, "work_function_eV": {"clean": 5.09, "with_it": 4.59}, "d_band_centre_of_the_bonded_atoms_when_clean_eV": -1.17, "largest_move_of_a_slab_atom_Å": 0.29, "wavenumbers_cm-1": "682i 144 309 333 501 538 626 700 884 1121 1152 1318 1331 3034 3396", "structure_Å": "C1 0.00 0.00 1.55; H2 -0.22 -1.49 1.19; H3 -0.52 -0.06 2.51; N4 1.29 0.40 1.54; H5 1.86 0.32 2.39; Si(s) -0.86 0.14 -0.10; Co(s) -1.21 -2.22 0.05; Si(s) 2.01 0.92 -0.04"}}, "notes": ["No barrier was sought between the gas and its adsorbed state."], "run_times": ["a search for a fragment's poses with the learned potential PET-MAD (95 atoms): 292 s on 16 vCPUs (AMD EPYC).", "a search for a step's saddles with the learned potential PET-MAD (95 atoms): 1,094 s on 16 vCPUs (AMD EPYC).", "rev-vdW-DF2 search for a saddle and its ends in our DFT code, with the learned potential PET-MAD choosing the steps (95 atoms): 739 s on 16 vCPUs (AMD EPYC).", "rev-vdW-DF2 relaxation of a slab in our DFT code (90 atoms): 25 s on 16 vCPUs (AMD EPYC).", "rev-vdW-DF2 single point on a slab in our DFT code, with a search for lower electronic states, 3 runs (90 to 95 atoms): 28 to 600 s each on 16 vCPUs (AMD EPYC, Intel Xeon).", "r²SCAN+rVV10 single point on a slab in our DFT code, with a search for lower electronic states, 2 runs (90 to 95 atoms): 191 to 234 s each on 16 vCPUs (Intel Xeon).", "optB88-vdW single point on a slab in our DFT code, with a search for lower electronic states, 2 runs (90 to 95 atoms): 46 to 77 s each on 16 vCPUs (AMD EPYC, Intel Xeon).", "RPBE single point on a slab in our DFT code, with a search for lower electronic states, 2 runs (90 to 95 atoms): 34 to 50 s each on 16 vCPUs (AMD EPYC, Intel Xeon).", "searches for saddles and their ends with a learned potential, and not DFT (95 atoms): 31 s on one shared H100.", "rev-vdW-DF2 force constants of an adsorbate by finite differences in our DFT code (95 atoms): 530 s on 16 vCPUs (AMD EPYC)."]}